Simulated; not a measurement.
{"formula": "Mo2Sb2O11", "space_group": "R-3m", "property": "Seebeck coefficient against doping and temperature", "of": {"carriers": "holes"}, "method": {"name": "Boltzmann equation at a constant relaxation time, on r²SCAN's bands with spin–orbit coupling and without rVV10", "program": "The DFT code and BoltzTraP2 26.3.1", "known_error": "In our only tests with gaps over 1 eV in r²SCAN, on three oxides and TiCoSb, whose gaps reach 2.2 eV, it fell short of all 14 measured coefficients, typically by a third. Our checks add no k-points between the lines that a note describes, so a value can occasionally be off by several times what they show, above all where many bands cross near an edge, as in a supercell."}, "notes": ["Each mass is that of one parabolic band with as many holes and the same conductivity or Seebeck coefficient.", "While one sign of carrier conducts, the coefficient depends on how the relaxation time changes with energy, and not on its length. The second set of values has scattering in proportion to the density of states, which in doped crystals missed measurements by more, nearly always falling short, and sometimes had the wrong sign.", "Doping only moves the Fermi level in the static crystal's bands, which is crude at 10²¹ per cm³. Phonon drag and polarons are left out, and whether the crystal can be so doped or so heated isn't calculated.", "The remaining notes are on the crystal's structure and ground state.", "The gap in r²SCAN+rVV10 is typically 20 to 30% too narrow, by our tests."], "caution": "Some of these results are doubtful; see the notes after them.", "structure": {"cell": {"a": 5.604, "c": 24.797}, "sites": [["Mo", "6c", 0, 0, 0.3858], ["Sb", "6c", 0, 0, 0.1273], ["O", "6c", 0, 0, 0.3174], ["O", "9d", 0.5, 0, 0.5], ["O", "18h", 0.1592, 0.8408, 0.0756]], "relaxed_in": "r²SCAN+rVV10", "starting_structure": "a calculated one from the Open Quantum Materials Database"}, "values": {"net_doping_per_cm3": [1e+18, 1e+19, 1e+20, 1e+21], "seebeck_coefficient_microvolt_per_K": {"300 K": [708, 510, 318, 167], "600 K": [813, 614, 417, 225], "900 K": [846, 648, 449, 251]}, "seebeck_coefficient_with_scattering_by_density_of_states_microvolt_per_K": {"300 K": [633, 435, 238, 76], "600 K": [754, 556, 360, 185], "900 K": [827, 628, 431, 244]}, "seebeck_coefficient_by_axis_microvolt_per_K": {"a": {"300 K": [707, 509, 317, 166], "600 K": [812, 614, 417, 225], "900 K": [846, 647, 449, 251]}, "c": {"300 K": [859, 660, 457, 215], "600 K": [836, 638, 438, 230], "900 K": [854, 656, 457, 255]}}, "conductivity_over_relaxation_time_1e18_per_ohm_m_s": {"300 K": [0.0078, 0.078, 0.77, 7.0], "600 K": [0.0065, 0.065, 0.64, 6.2], "900 K": [0.0057, 0.057, 0.57, 5.5]}, "conductivity_over_relaxation_time_by_axis_1e18_per_ohm_m_s": {"a": {"300 K": [0.012, 0.12, 1.1, 10], "600 K": [0.0096, 0.096, 0.96, 9.2], "900 K": [0.0085, 0.085, 0.84, 8.2]}, "c": {"300 K": [0.00013, 0.0014, 0.015, 0.24], "600 K": [0.0002, 0.0021, 0.021, 0.22], "900 K": [0.00019, 0.0019, 0.019, 0.19]}}, "fermi_level_below_the_valence_band_top_eV": {"300 K": [-0.15, -0.09, -0.03, 0.05], "600 K": [-0.36, -0.24, -0.12, 0.01], "900 K": [-0.59, -0.41, -0.23, -0.05]}, "conductivity_mass_in_electron_masses": {"300 K": [3.6, 3.6, 3.7, 4.0], "600 K": [4.4, 4.4, 4.4, 4.6], "900 K": [4.9, 4.9, 5.0, 5.1]}, "seebeck_mass_in_electron_masses": {"300 K": [5.3, 5.3, 5.4, 7.1], "600 K": [5.9, 5.9, 5.9, 5.9], "900 K": [5.1, 5.1, 5.1, 4.9]}, "highest_power_factor_over_relaxation_time_1e10_W_per_m_K2_s": {"300 K": 19, "600 K": 31, "900 K": 35}, "doping_at_that_power_factor_per_cm3": {"300 K": 1e+21, "600 K": 1e+21, "900 K": 1e+21}, "seebeck_coefficient_at_that_power_factor_microvolt_per_K": {"300 K": 167, "600 K": 225, "900 K": 251}, "gap_of_these_bands_eV": 2.82}, "ground_state": {"method": "r²SCAN+rVV10", "program": "dft", "energy_above_hull_meV_per_atom": 69, "magnetic_order": "none"}, "notes_on_the_results": {"notes": ["The bands have a gap of 2.82 eV, against a gap of 2.81 eV without spin–orbit coupling.", "Within 0.3 eV of their top, the valence bands have maxima at the zone-boundary point k = (0, 0, 1.5) (one valley) and at the zone-boundary point k = (0, 0, 1.5) (one valley, shared by 2 bands, 0.11 eV lower). Here k is in the reciprocal axes of the conventional cell. Valleys with a barrier of under 15 meV between them count as one. Where two bands cross, the interpolation can make the crossing look like a valley.", "The sums count the calculated bands' states within 1.2 eV of the band edges, with BoltzTraP2's limit on the Fermi function's argument (fd._FD_XMAX) set to 60. For the second set, our script finds the mean squared velocity at each energy in bins of 0.005 meV, on up to eight randomly shifted k-meshes.", "BoltzTraP2 interpolated the bands from 269 k-points that symmetry leaves distinct, and misses further points near the edges by about 1 meV. The crystal's lattice planes lie up to 8.3 Å apart, so each k-point near a band edge was put on a line of 16 across the zone, at right angles to those planes. As a check, the sums were repeated with lines of half as many, and with a Fourier series that is smoother from one line to the next, each time with other random shifts. That changes the given tables of Seebeck coefficients and conductivities by 2% or less, with a coefficient's size taken as at least 86 μV/K and at most 500.", "The values without an axis are for grains of all orientations side by side. It can conduct under 5% as well along c as it does at best, so the coefficient there is of little use.", "The highest power factor is sought among the dopings of 10¹⁷ to 10²¹ per cm³ that give the coefficient the carriers' own sign, and leave the Fermi level within 0.5 eV of the gap. At 300, 600 and 900 K it is still rising at one of those limits."]}, "run_times": {"this_property": ["r²SCAN single point, 2 runs (15 atoms): 9 s (49 k-points) and 15 s (196 k-points) on 4 vCPUs (AMD EPYC).", "r²SCAN single point with band energies, 2 runs (15 atoms, 49 k-points): 8 s (bands at 8 k-points) and 11 s (bands at 35 k-points) on 4 vCPUs (AMD EPYC).", "r²SCAN+SOC single point with band energies, 3 runs (15 atoms, 49 k-points): from 14 s (bands at 28 k-points) to 30 s (bands at 109 k-points) on 16 vCPUs (Intel Xeon), summing to 59 s.", "r²SCAN+SOC single point with band energies (15 atoms, 49 k-points, bands at 154 k-points): 73 s on 16 vCPUs (Intel Xeon).", "BoltzTraP2, band interpolation and Boltzmann transport, 3 runs (15 atoms, 14 bands): from 22 s (149 irreducible k-points) to 27 s (269 irreducible k-points) on 4 vCPUs (AMD EPYC), summing to 73 s.", "BoltzTraP2, band interpolation and search for valleys (15 atoms, 14 bands, 121 irreducible k-points): 3 s on 4 vCPUs (AMD EPYC).", "Together these used 43 vCPU-minutes."]}}